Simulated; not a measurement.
{"material": "amorphous In₅₈Ga₃₀Sn₁₂ oxide", "nominal_atomic_percent": {"Ga": 11.72, "In": 22.66, "O": 60.94, "Sn": 4.69}, "how_its_cells_were_made": "The learned potential PET-MAD-S 1.6 cooled 6 melts of about 99 atoms (starting temperature 3500 to 3800 K) at 78 to 84 K/ps, with its pressure corrected to DFT's, to 45% of their starting temperature, and then to 300 K in a few ps. VASP, in r²SCAN+rVV10 without spin, then relaxed each glass's atoms and volume at 0 K. Springs kept the hot anions from pairing. So fast a quench leaves more disorder than a real glass has, and the composition may really crystallise or unmix.", "cell": "Number 6 of 6. One cell's values scatter about the glass's.", "atoms_in_the_cell": {"Ga": 12, "In": 22, "O": 61, "Sn": 5}, "structure": {"method": "A learned potential's quench, last relaxed in r²SCAN+rVV10 by our DFT code.", "cubic_cell_side_angstrom": 10.751, "positions_angstrom": {"Ga": [[5.91, 0.67, 0.08], [5.97, 6.98, 6.28], [2.41, 4.29, 9.99], [8.54, 8.5, 8.42], [1.86, 9.85, 8.08], [6.46, 6.63, 3.32], [7.36, 4.07, 5.43], [10.66, 8.92, 6.11], [10.2, 4.61, 6.83], [9.25, 4.28, 2.96], [4.64, 4.49, 4.03], [9.99, 10.75, 10.07]], "In": [[6.02, 4.24, 0.51], [4.39, 6.1, 8.73], [3.86, 1.87, 2.34], [9.98, 1.55, 5.32], [9.73, 6.97, 4.08], [2.64, 7.1, 5.66], [7.94, 5.53, 8.45], [2.37, 3.65, 6.04], [2.33, 0.25, 5.24], [4.44, 2.34, 8.5], [4.95, 9.6, 3.41], [7.99, 1.44, 8.1], [0.65, 6.79, 8.44], [3.77, 6.68, 1.47], [4.77, 9.59, 8.08], [6.46, 8.16, 0.27], [0.65, 2.17, 8.64], [9.57, 3.72, 0.03], [8.86, 9.87, 2.44], [0.44, 1.21, 2.28], [1.45, 4.7, 2.58], [7.39, 1.9, 2.71]], "O": [[10.71, 3.2, 2.14], [3.07, 9.1, 9.37], [6.08, 5.69, 7.64], [8.07, 7.26, 9.74], [3.22, 8.87, 4.45], [4.36, 7.62, 7.08], [9.48, 1.82, 9.65], [7.09, 8.35, 7.2], [7.4, 0.32, 1.29], [10.02, 5.17, 8.66], [0.86, 3.37, 10.3], [10.67, 8.19, 9.87], [9.35, 0.9, 3.39], [6.17, 5.54, 4.95], [8.6, 0.35, 6.39], [4.06, 0.9, 9.94], [9.74, 7.79, 7.23], [8.63, 10.19, 9.02], [6.24, 8.14, 4.72], [4.62, 10.59, 1.54], [3.13, 3.53, 3.4], [2.42, 6.61, 3.14], [7.64, 4.25, 9.98], [10.53, 8.05, 2.35], [10.07, 2.77, 7.08], [1.28, 2.14, 5.06], [8.13, 8.2, 1.47], [5.88, 10.67, 6.64], [2.4, 5.96, 9.13], [2.64, 8.62, 1.32], [2.69, 4.97, 0.95], [1.57, 8.24, 7.21], [10.34, 10.48, 1.05], [4.19, 2.56, 6.43], [0.97, 0.18, 9.31], [3.19, 10.74, 7.16], [0.74, 7.84, 4.84], [2.4, 3.15, 8.17], [1.09, 5.36, 6.54], [5.31, 5.3, 2.43], [5.9, 9.68, 9.85], [8.6, 3.17, 4.36], [0.54, 10.59, 6.44], [9.05, 8.94, 4.65], [5.23, 6.51, 10.62], [10.63, 5.11, 3.94], [2.23, 1.14, 1.25], [6.94, 2.65, 6.58], [4.39, 4.08, 9.72], [1.2, 10.43, 3.52], [6.67, 0.16, 4.11], [8.06, 3.58, 1.68], [10.13, 5.5, 1.06], [8.54, 5.23, 6.35], [4.1, 0.77, 4.18], [3.61, 5.26, 5.44], [5.49, 7.91, 2.23], [5.9, 3.02, 4.09], [5.59, 2.34, 1.29], [6.35, 1.7, 9.28], [8.17, 6.0, 3.18]], "Sn": [[3.01, 10.31, 0.24], [5.57, 1.54, 5.46], [7.41, 9.67, 5.64], [1.64, 8.53, 3.06], [9.71, 7.33, 0.59]]}}, "density": {"method": "The volume that VASP's r²SCAN+rVV10 gave after the learned potential's quench.", "known_error": "It was 4% from the measured density (root mean square) in 45 oxide glasses and dense films.", "g_per_cm3": 6.59}, "thermal_conductivity": {"method": "Calculated by the harmonic theory of Allen and Feldman, in r²SCAN+rVV10 without spin, by our plane-wave PAW DFT code. That relaxed the cell's atoms again at its volume, to 0.003 eV/Å, and found its force constants by perturbation theory, at 500 eV and Γ. They were interpolated to 4×4×4 wavevectors, with the long-ranged forces of the Born charges. A mode's diffusivity sums its couplings to the others by the heat flux, and we gave that sum's delta function a Gaussian's standard deviation of 1.1 meV, which is four spacings of the lower half of the modes. The modes have Bose–Einstein statistics, and the structure is frozen at every temperature. Anharmonicity, the long free paths of sound waves, any electrons' heat and a film's interfaces are left out.", "known_error": "It usually reads low, and it failed its check on films. For about 55 bulk oxide glasses at room temperature, it gave a median 0.8 of the measured value, and 0.65 to 1.1 for eight in ten. About a quarter of those were measured as diffusivities, which we multiplied by our own heat capacities. For 19 oxide and nitride films the median was 0.8 too, but that range was 0.5 to 1.6, and it predicted the changes between one laboratory's films no better than assuming none. In–Zn and In–Ga–Zn oxides read 0.45 to 0.75, and no oxide of Hf or Zr could be checked. Other temperatures are nearly unchecked, and the cold values can be much lower still, as Si₃N₄'s was at 100 K.", "at_300_k_w_per_m_k": 0.833, "along_x_y_and_z_at_300_k_w_per_m_k": [0.853, 0.819, 0.826], "by_temperature_w_per_m_k": {"100 K": 0.468, "150 K": 0.614, "200 K": 0.715, "250 K": 0.785, "300 K": 0.833, "400 K": 0.891, "500 K": 0.923, "600 K": 0.942}}, "dielectric_response": {"method": "Perturbation theory in r²SCAN+rVV10 by our DFT code, on a shifted 2×2×2 mesh, with the ions' part from the harmonic modes at Γ. One soft mode can dominate that part in a cell.", "known_error": "These weren't themselves checked against measurements. In 356 oxide cells both constants were a median 2% above those of a method in VASP, whose static constant erred by about 25% against measured oxides. That one was 1.6 to 1.8 times too high for five of nine films with much La or Zr, and only 0.4 to 0.6 of the four highest measured constants, those of Nb₂O₅, SrTa₂O₆, LaLuO₃ and a bismuth borate.", "electronic_dielectric_constant": 4.3, "static_dielectric_constant": 19.3, "mean_born_charges_e": {"Ga": 3.03, "In": 3.33, "O": -2.12, "Sn": 3.94}}, "run_times": ["r²SCAN+rVV10 relaxation, perturbation theory with a field and Allen–Feldman sums in our DFT code (100 atoms): 613 s on 16 vCPUs (AMD EPYC)."]}